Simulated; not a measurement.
{"formula": "CaMgIn", "space_group": "P4/nmm", "property": "orbital make-up of the electronic states", "method": {"name": "r²SCAN, with Löwdin's projections of the states", "program": "our DFT code", "known_error": "In our tests on 61 crystals, our DFT code and VASP agreed within 0.05 eV on a centre and 1 point on a share nine times in ten, but another choice of orbitals often changes a share by 10 to 60% of itself, and typically moves a centre by 0.1 eV, or by 0.3 for an early metal's d and 0.7 for a metal's p."}, "notes": ["Our DFT code projects the states on free atoms' orbitals, made orthogonal by Löwdin's method, and our own script averages over energy, so counts and shares are approximate.", "A shell's centre is the mean energy of the middle 80% of its filled states, over all its element's atoms, and its marks are the means around their 10% and 90% points. Its count includes its share of the bonds, so a formally empty shell has one too.", "Energies are from the Fermi level, and states are counted down to −17 eV. A shell may have gaps between its marks, so its centre is a mean and needn't be a level. Weight in a distant band can pull a mark far out, and the centre too.", "Densities of states are of both spins, and are converged to about 5%, except beside narrow peaks and in dips. Those at the Fermi level are averaged over about 0.1 eV, so beside a steep edge they take in its tail.", "The rest of the states lies in shells that aren't named, such as most elements' outer s, or in no orbital, as between the atoms. Most metals' empty p shells aren't projected on, so their neighbours' counts and shares take in part of that weight.", "The empty d shell of Ca is projected on for the shares, and not for the counts.", "The d shell of Ca is wide enough to take in part of the neighbours' states, so its weight at the Fermi level can be too high.", "These states are calculated without spin–orbit coupling, which would split In 5p."], "structure": {"origin_choice": 2, "cell": {"a": 4.518, "c": 8.211}, "sites": [["Ca", "2c", 0.25, 0.25, 0.3453], ["Mg", "2a", 0.75, 0.25, 0], ["In", "2c", 0.25, 0.25, 0.7564]], "relaxed_in": "r²SCAN", "starting_structure": "a calculated one from the Alexandria database"}, "values": {"filled_shells": {"In 5s": {"electrons_per_atom": 1.6, "centre_eV": -5.37, "lower_mark_eV": -6.7, "upper_mark_eV": -2.3}, "In 5p": {"electrons_per_atom": 3.6, "centre_eV": -1.47, "lower_mark_eV": -3.2, "upper_mark_eV": -0.3}}, "states_at_the_fermi_level_per_eV_per_atom": 0.51, "mean_states_per_eV_per_atom_in_ranges_from_the_fermi_level": {"−1.5 to 0 eV": 0.6, "−0.3 to 0 eV": 0.55, "0 to 0.3 eV": 0.41, "0 to 1.5 eV": 0.5}, "shares_at_the_fermi_level_percent": {"In 5p": 63, "Ca 3d": 24, "In 5s": 1, "the rest": 12}, "states_at_the_fermi_level_per_eV_per_atom_of_its_element": {"Ca 3d": 0.37, "In 5s": 0.016, "In 5p": 0.97}}, "ground_state": {"method": "r²SCAN", "program": "our DFT code", "energy_above_hull_meV_per_atom": 8, "magnetic_order": "none"}, "notes_on_the_results": {"notes": ["Within 1.5 eV of the Fermi level the density of states, per eV and atom and averaged over about 0.1 eV, is highest (0.76) at +1.05 eV. Within 1.5 eV of the Fermi level it is lowest (0.26) at +0.55 eV.", "The remaining notes are on the crystal's structure and ground state.", "The crystal lies 8 meV per atom above another structure of this formula, one from OQMD in space group P-62m."]}, "run_times": {"this_property": ["Our DFT code, r²SCAN single point with density of states, 2 runs (6 atoms, 320 k-points, 1,800-point k-mesh for the density of states): 30 to 38 s each on 4 vCPUs (AMD EPYC).", "Of these, the runs added for the analysis of the shells (methods run: r²SCAN) used 2.0 vCPU-minutes.", "Of these, the runs added for the analysis of the Fermi level (methods run: r²SCAN) used 2.5 vCPU-minutes.", "A calculation may also rest on runs that weren't added for it."]}}